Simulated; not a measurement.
{"fragment": "MoO(OH)", "formula": "MoHO2", "face": "hexagonal MoSi₂(10-11)", "about": "Part of a network of reactions for the thermal atomic layer deposition of MoSi2 on itself. The slab was cut from the crystal at rev-vdW-DF2's lattice (a = 4.612, c = 6.600 Å), and is 6.8 Å thick, with its lowest 45% of atoms held and Si outermost. In rev-vdW-DF2 it had the lowest surface energy, by only 0.7%, of 24 endings of 6 low-index faces that aren't polar, each in its smallest cell, at chemical potentials midway between those of the film's equilibria with its two neighbouring solids. In rev-vdW-DF2's tests of this slab with Cl, CO and an adatom, a finer k-mesh than the energies' moved an energy of adsorption by up to 0.02 eV (1.5%), a wider cell (where the site was the same) by 0.02 eV (1.3%), and more held layers by 0.03 eV (2.0%), where the percentages are of those energies' mean size. The solid MoSi2 of a cycle's reactions is the usual form, against which this one's static energy is +0.028 eV an atom in rev-vdW-DF2. The film is taken to be this form of the crystal, though it may grow in another, or be amorphous.", "method": "Plane-wave PAW DFT. rev-vdW-DF2 made the structures and vibrations, from starts that learned potentials proposed, and r²SCAN+rVV10, optB88-vdW and RPBE are single points on those structures. optB88-vdW is close kin to rev-vdW-DF2, so their agreement shows little, and RPBE has no dispersion, so it binds large fragments too weakly. A star marks what is adsorbed. Each fragment is alone in its cell on a clean face, where a film that grows is crowded and rough. Energies are electronic, with no zero-point energy unless they say so. The slab is Mo18Si42, with its lowest 27 atoms held, in a cell of 1.07 nm² by 22.5 Å, with a dipole correction. Its k-mesh is 2×2 shifted for structures and 3×3 for energies, which are extrapolated from a Gaussian smearing of 0.2 eV. Each energy had a search for lower electronic states. rev-vdW-DF2's also tested for a magnet, and the other methods have spin only where it found one. Free molecules and solids were relaxed in rev-vdW-DF2 too, in cells and meshes of their own, and each method has one cutoff for them and the slab. Atoms count as bonded within 1.22 times the sum of their covalent radii plus 0.1 Å, and hollows of different stacking aren't told apart. Wavenumbers are with the slab held still, so by the reduced mass the stretch of a bond to one of its atoms is too low, by up to about half where that atom is much the lighter.", "search": "The learned potential PET-MAD relaxed 112 starts, which were made by docking it at random sites. It then tried 64 changes to the lowest. Another learned potential relaxed 144 more starts. DFT relaxed 6 of the proposed structures. Its state came from none of those searches' starts, but from a second search or a saddle's descent.", "known_errors": ["Against 9 binding energies of H, O and small molecules on Ru, Rh and Ir, derived from measurements, the mean absolute error was 0.33 eV (29% of the mean size) in rev-vdW-DF2, 0.49 (43%) in r²SCAN+rVV10, 0.33 (29%) in optB88-vdW and 0.29 (25%) in RPBE. In rev-vdW-DF2, all of them were too strong. RPBE's error is mostly that of NH₃ and two alkanes, which it binds too weakly or not at all. In rev-vdW-DF2, 7 differences between them of over 0.2 eV (0.61 on average) were 25% off, and 100% had the right sign. So rev-vdW-DF2 missed our pass mark (0.2 eV and 25%, with differences under 50% off and 85% right in sign). Trends between faces are barely tested. No measured case had a halogen, a precursor or a large ligand, or was on Mo or a compound.", "In all 26 whole reactions that were checked against tabulated enthalpies (of metal halides, carbonyls and RuO₄), all four methods put the way from the gaseous precursor to the film too far uphill, by a mean 1.6 to 1.9 eV a molecule (47% to 57% of the mean size). Their spread doesn't show this error, and how it's shared among the steps is unknown.", "A random 75 early fragments were searched again, about three times as hard and from another seed. In rev-vdW-DF2 that found a state over 0.1 eV lower (3% of a mean formation energy) in 6 of them, by at most 0.8 eV. The larger ones among them had had about 50 to 65 starts on PET-MAD, where later ones have 112."], "first_starts_that_became_something_else_on_PET-MAD": {"MoO* + OH*": 9, "Mo(OH)* + O*": 5, "Mo* + OH* + O*": 1}, "formation_energy_eV": {"reaction": "Mo(solid) + 2 H2O(g) → MoO(OH)* + 1.5 H2(g)", "rev-vdW-DF2": -1.81, "r²SCAN+rVV10": -1.94, "optB88-vdW": -2.07, "RPBE": -0.96, "range": "1.11 eV, 65% of their mean size (0.26 eV without RPBE)", "signs": "agree"}, "in_rev-vdW-DF2": {"bonded": "Mo to 2 Mo and 3 Si; O to 1 Si; O to 1 Mo and 1 Si", "bonds_to_the_slab_Å": {"Mo1–Mo(s)": [2.36, 2.74], "Mo1–Si(s)": [2.43, 2.64, 3.01], "O2–Si(s)": [1.8], "O4–Si(s)": [1.7], "O4–Mo(s)": [2.19]}, "own_bonds_Å": {"Mo1–O2": 2.24, "O2–H3": 0.98, "Mo1–O4": 2.08}, "bader_charge_e": -1.46, "bader_charges_e": {"Mo1": 0.7, "O2": -1.35, "H3": 0.56, "O4": -1.38}, "work_function_eV": {"clean": 5.07, "with_it": 4.65}, "d_band_centre_of_the_bonded_atoms_when_clean_eV": -0.19, "largest_move_of_a_slab_atom_Å": 0.47, "poses_and_their_eV_above_it_on_the_structures_mesh": [["Mo to 2 Mo and 3 Si; O to 1 Si; O to 1 Mo and 1 Si", 0.0], ["Mo to 2 Mo and 3 Si; O to 1 Mo and 1 Si", 0.41], ["Mo to 1 Mo and 3 Si; O to 1 Mo and 1 Si", 0.44], ["Mo to 2 Mo and 3 Si; O to 1 Mo and 1 Si; O to 1 Si", 0.48], ["Mo to 1 Mo and 4 Si; O to 1 Si", 0.76], ["Mo to 1 Mo and 4 Si; O to 1 Si", 0.84]], "structure_Å": "Mo1 0.00 0.00 0.49; O2 -1.24 -1.73 1.20; H3 -0.71 -2.47 1.56; O4 -1.88 0.89 0.56; Mo(s) 0.35 -0.87 -1.68; Mo(s) -1.00 1.97 -1.13; Si(s) 1.58 1.64 -0.36; Si(s) -1.86 -2.18 -0.43; Si(s) 2.39 -1.09 0.18; Si(s) -3.47 0.47 0.11"}, "run_times": ["a search for a fragment's poses with the learned potential PET-MAD (64 atoms): 716 s on 16 vCPUs (Intel Xeon).", "relaxations with a learned potential, and not DFT (64 atoms): 8 s on one shared H100.", "rev-vdW-DF2 relaxation of a slab, 7 runs (60 to 64 atoms): 35 to 128 s each on 16 vCPUs (AMD EPYC, Intel Xeon).", "rev-vdW-DF2 single point on a slab, with a search for lower electronic states, 3 runs (60 to 64 atoms): 17 to 283 s each on 16 vCPUs (AMD EPYC, Intel Xeon).", "r²SCAN+rVV10 single point on a slab, with a search for lower electronic states, 2 runs (60 to 64 atoms): 61 to 310 s each on 16 vCPUs (AMD EPYC, Intel Xeon).", "optB88-vdW single point on a slab, with a search for lower electronic states, 2 runs (60 to 64 atoms): 23 to 101 s each on 16 vCPUs (AMD EPYC, Intel Xeon).", "RPBE single point on a slab, with a search for lower electronic states, 2 runs (60 to 64 atoms): 34 to 50 s each on 16 vCPUs (Intel Xeon).", "rev-vdW-DF2 force constants of an adsorbate by finite differences in the DFT code (64 atoms): 299 s on 16 vCPUs (Intel Xeon)."]}